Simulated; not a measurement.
{"property": "XPS core-level shifts at a defect", "host": "wurtzite AlN", "formula": "AlN", "space_group": "P6_3mc", "defect": "Na on a site of Al", "symbol": "Na_Al(-2)", "charge": -2, "series": ["Core-level shifts of the host's atoms around a guest on a site of Al in wurtzite AlN"], "method": "Every value is calculated by DFT, and not measured, in the plane-wave PAW program VASP 6.6.1. The cell has 160 sites, on a lattice from r²SCAN in our DFT code, with one mean-value k-point, a cutoff of 410 eV, a finer grid for the density than usual and the PAW files Al_GW, N and Na_pv. The start is the lowest state of this charge in an earlier search of many sites, shapes and spins, in r²SCAN and HSE06. Its relaxation is in the meta-GGA r²SCAN, as a closed shell. That state's bonds, charges and core levels are used to choose at most three atoms, within 5.5 Å of the defect. On that structure, r²SCAN, the screened hybrid HSE06 and the GGA PBEsol give each one's binding energy as the difference of two total energies (ΔSCF), without and with a whole core hole. Its electron leaves the cell, the valence electrons relax, and the atoms and the other core electrons are held. The hole has no spin, and there is no spin–orbit coupling. Such an energy holds a constant of the PAW file, so only its shift is given, from a reference in the same supercell. Our own code aligns each cell with the perfect one by its far atoms' core levels, and takes out the potential of a charged defect's images, as Kumagai and Oba's point charges (Phys. Rev. B 89, 195205) in the crystal's calculated static permittivity. Bader charges are from critic2, with the smooth valence density summed in the whole density's basins, so they can differ from all-electron ones. The warm-ups start from neutral atoms' density, which in a charged cell draws a harmless warning from VASP's mixer (BRMIX).", "definitions": "A positive shift is to a higher binding energy. It's that between two peaks of one sample, with one Fermi level, in the limit of few defects. A defect that moves the Fermi level also moves all the peaks together, which isn't counted. A charged defect's own potential is counted, with no screening by free carriers or by a nearby defect of the other sign. The initial-state part is from the Kohn–Sham core level in the ground state, and the screening part is the rest, which is negative where the electrons screen the hole better than at the reference. The final state is the one that an SCF with a closed shell reached, and there are no satellites, widths or intensities. Few atoms lie beside a dilute defect, so a shift doesn't show that its peak could be seen. A small v is a vacancy.", "lab_check": "This method missed its lab check, whose mark was a mean miss of 25%. On 36 shifts of a host's atom with one or two known bonds changed, r²SCAN's mean miss was 0.63 eV, or 56% of the measured shifts' mean size (59% in HSE06 and 52% in PBEsol). Of the 34 that were measured at 0.3 eV or more, it gave 33 the right sign and 1 almost no shift, but it gave the smaller shift of Si–H in silicon the wrong sign. All are lines of O, C, Si, Ge or As, so no metal's line was checked, and none was measured at a lone defect in a bulk crystal. They are of the same bond at a surface, at an interface or in a film, where its strain, screening and charge differ. Our shift was too large in 13 of the 14 where our defect was charged (mostly O–H), and too small in 15 of the 22 where it was neutral. On 6 shifts between two forms of a guest, mostly in heavily doped or implanted samples, r²SCAN's mean miss was 2.55 eV (89%), with every sign right. Most of that miss is from two shifts in SiO₂ between forms of opposite charge, which it made about 2.5 times too large.", "known_error": "In our tests in r²SCAN, a cell about twice as large moved 35 shifts at 16 charged defects by a mean 0.02 eV (1.5% of their mean size) and at most 0.08, and 12 shifts at 6 neutral ones by a mean 0.04 eV (6%) and at most 0.15, at a deep defect in silicon. A cutoff of 600 eV with harder PAW files for the light elements moved 20 shifts by a mean 0.01 eV (0.7%). Like atoms' core levels in the perfect cells differ by up to 0.04 eV, and mostly by under 0.01, so a shift of under 0.1 eV means little. Searching 47 defects again, with three times the random moves, found a state that was over 0.1 eV lower at 5 of their 154 stable charges (3%), all in oxides.", "notes": ["Na's own line isn't given, as this defect is the reference for Na's other forms in this crystal.", "In our tests on a few gas molecules, the frozen core of this PAW file for Al put two Al 2p shifts a mean 0.15 eV (12%) off all-electron ΔSCF's in PySCF."], "lines": [{"line": "N 1s", "atom": "N2", "which": "the N whose bonds the defect changes most, or one of several such, which is on or near a site of its own, 2.2 Å from the nearest part of the defect", "neighbours_in_r²SCAN": "3 Al at 1.80 to 1.81 Å and 1 Na at 2.17 Å", "Bader_charge_in_r²SCAN_e": -2.36, "against": "the line of N in the perfect crystal", "shift_eV": {"r²SCAN": -2.27, "HSE06": -2.3, "PBEsol": -2.19}, "agreement_between_methods": "The three methods agree on the sign. They span 0.11 eV, or 5% of their mean size.", "parts_in_r²SCAN_eV": {"initial_state": -2.27, "screening": 0.0}, "alignment_and_images_included_in_r²SCAN_eV": -0.82, "reference_sites_in_r²SCAN": [{"neighbours": "4 Al at 1.89 to 1.90 Å", "Bader_charge_e": -2.41}]}, {"line": "Al 2p", "atom": "Al13", "which": "of the Al at and around the defect, the one with the largest initial-state shift, which is on or near a site of its own, 3.1 Å from the nearest part of the defect", "neighbours_in_r²SCAN": "4 N at 1.80 to 1.92 Å", "Bader_charge_in_r²SCAN_e": 2.41, "against": "the line of Al in the perfect crystal", "shift_eV": {"r²SCAN": -1.23, "HSE06": -1.23, "PBEsol": -1.19}, "agreement_between_methods": "The three methods agree on the sign. They span 0.04 eV, or 3% of their mean size.", "parts_in_r²SCAN_eV": {"initial_state": -1.22, "screening": -0.01}, "alignment_and_images_included_in_r²SCAN_eV": -0.79, "reference_sites_in_r²SCAN": [{"neighbours": "4 N at 1.89 to 1.90 Å", "Bader_charge_e": 2.41}]}], "structure_in_r²SCAN": {"shape": "One Na lies on a 4-fold site of Al, with 4 N at 2.17 to 2.23 Å.", "largest_force_eV_per_Å": 0.02, "triplet_above_the_closed_shell_at_this_structure_and_k_point_eV": 4.93, "nearest_and_most_shifted_atoms": {"columns": "atom, x, y and z (Å from the defect's middle), Bader charge (e), and initial-state shift (eV; Al 2p and N 1s) from its own site in the perfect crystal, or for one of the defect's own atoms from its reference", "rows": ["Na1 0.000 0.000 0.000 +0.80 –", "N2 1.779 -1.038 -0.689 -2.36 -2.27", "N3 -1.781 -1.036 -0.688 -2.36 -2.26", "N4 -0.001 2.063 -0.688 -2.35 -2.25", "N5 -0.001 -0.003 2.226 -2.37 -1.92", "Al6 -0.001 1.816 -2.485 +2.41 -1.17", "Al7 -0.001 1.793 2.502 +2.41 -1.08", "Al8 1.572 -0.914 -2.485 +2.41 -1.18", "Al9 -1.573 -0.913 -2.485 +2.41 -1.18", "Al10 1.553 -0.904 2.501 +2.41 -1.08", "N11 0.000 -0.003 -3.080 -2.42 -0.84", "Al12 -1.555 -0.903 2.501 +2.41 -1.08", "Al13 3.113 -0.027 -0.025 +2.41 -1.22", "Al14 -3.115 -0.024 -0.025 +2.41 -1.22", "Al15 1.541 2.712 -0.025 +2.41 -1.21", "Al16 -1.544 2.713 -0.024 +2.41 -1.20", "Al17 -1.580 -2.698 -0.027 +2.41 -1.21", "Al18 1.578 -2.700 -0.027 +2.41 -1.21"]}, "primitive_cell_Å": ["3.1071 0.0000 0.0000", "-1.5536 2.6908 0.0000", "0.0000 0.0000 4.9789"], "supercell_matrix": [[-4, 0, 0], [1, -2, 2], [2, 5, 0]], "nearest_image_Å": 12.4}, "run_times": ["r²SCAN relaxation in VASP, with core levels and a triplet's single point (160 atoms): 505 s on 16 vCPUs (AMD EPYC).", "r²SCAN relaxation of the perfect cell in VASP, with core levels (160 atoms): 212 s on 16 vCPUs (AMD EPYC).", "r²SCAN single point in VASP, and its Bader charges in critic2, 2 runs (160 atoms): 276 to 374 s each on 16 vCPUs (AMD EPYC).", "r²SCAN single points without a core hole and with each, in VASP, from a semilocal warm-up, 3 runs (160 atoms): 349 to 391 s each on 16 vCPUs (AMD EPYC, Intel Xeon).", "HSE06 single point without a core hole, in VASP, from a semilocal warm-up, 2 runs (160 atoms): 628 to 705 s each on 16 vCPUs (AMD EPYC).", "HSE06 single point with a core hole, in VASP, from a semilocal warm-up, 4 runs (160 atoms): 312 to 863 s each on 16 vCPUs (AMD EPYC, Intel Xeon).", "PBEsol single points without a core hole and with each, in VASP, from a semilocal warm-up, 3 runs (160 atoms): 110 to 291 s each on 16 vCPUs (AMD EPYC, Intel Xeon).", "PBEsol single point without a core hole, in VASP, from a semilocal warm-up (160 atoms): 184 s on 16 vCPUs (AMD EPYC)."]}